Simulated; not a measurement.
{"formula": "Cd2TeSe", "space_group": "I-42d", "property": "point defect", "of": {"defect": "Se on Te's site"}, "method": {"name": "r²SCAN+rVV10 supercell at one k-point, searched from several starting structures in PBEsol, corrected for its size, and set against HSE06's band edges", "program": "VASP 6.6.1, with our DFT code for the band edges and the permittivity, and pydefect 0.10.1 for the correction", "known_error": "This sort of defect wasn't checked systematically, but donors' levels deeper than 0.1 eV were 0.4 eV from measured ones on average, and anion vacancies' 0.6 eV; formation energies were 0.5 eV off for Schottky and Frenkel pairs, nearly all in halides, and a like calculation of neutral oxygen vacancies was 0.8 eV off."}, "notes": ["Charges from +2 to −2 were calculated, in a supercell of 48 atoms whose images lie 11.8 Å apart. There, at one mean-value k-point, away from Γ, VASP relaxed 14 defect structures with PBEsol, and then, with r²SCAN+rVV10, the best at each charge that the defect held. A relaxation stops, often at its first step in the second functional, once it is predicted to gain under 4 meV more in the first or 8 meV in the second, and that gain is counted. One that runs out of steps may have up to 50 meV left. The size correction (after Kumagai and Oba) uses a static permittivity of 10.3.", "An electron that might trap itself beside it wasn't sought. Only the nearest neighbours are listed, so longer bonds may be left out.", "The remaining notes are on the crystal's structure and ground state.", "Without spin–orbit coupling, a narrow gap in r²SCAN+rVV10 of a compound of Sb, Te, Hg or Tl can be too wide as well as too narrow.", "With spin–orbit coupling a gap in r²SCAN+rVV10 is usually too narrow, so it needn't be nearer the real one than the gap without."], "caution": "Some of these results are doubtful; see the notes after them.", "structure": {"cell": {"a": 6.308, "c": 12.609}, "sites": [["Cd", "8d", 0.2721, 0.25, 0.125], ["Te", "4a", 0, 0, 0], ["Se", "4b", 0, 0, 0.5]], "relaxed_in": "r²SCAN+rVV10", "starting_structure": "a calculated one from the Alexandria database"}, "values": {"host_band_gap_eV": 1.47, "stable_charges": [0], "transition_levels": [], "formation_energy_with_fermi_level_at_valence_band_top_eV": {"0": 0.02}, "formation_energy_with_fermi_level_in_mid_gap_eV": 0.02, "growth_for_these_energies": {"favours_the_defect": "most", "chemical_potentials_from_elements_at_0_K_eV": {"Se": -0.42, "Te": 0.0}, "in_equilibrium_with": ["the phases into which the crystal would decompose, in its place", "solid CdSe from the Materials Project"]}}, "ground_state": {"method": "r²SCAN+rVV10", "program": "our DFT code", "energy_above_hull_meV_per_atom": 7, "magnetic_order": "none"}, "notes_on_the_results": {"notes": ["Aligned by the mean electrostatic potential, HSE06's valence-band top lies 0.23 eV below r²SCAN+rVV10's, and its conduction-band bottom 0.21 eV above r²SCAN+rVV10's, whose gap is 1.02 eV with the supercell's settings. These values leave out spin–orbit coupling, which narrows the ground state's gap by 0.19 eV. Unless it is said below, a deep level stays put while those edges move, so its depth changes by that edge's shift.", "The defect is neutral at every Fermi level, with no level in the gap.", "At a charge of 0, it has 4 Cd at 2.68 Å, where Te had 4 Cd at 2.81 Å.", "These energies put the crystal 7 meV per atom above its competing phases of other formulas, which is within the functional's error, so it is taken as level with them, which narrows the chemical potentials' range or fixes them.", "With the Fermi level at the valence-band top, the formation energy is 1.50 eV at a charge of +2. By these runs that charge is never stable, and in a larger cell the defect may not keep it."]}, "run_times": {"this_property": ["Our DFT code, r²SCAN single point, 2 runs (8 atoms): 8 s (36 k-points) and 12 s (147 k-points) on 4 vCPUs (AMD EPYC).", "Our DFT code, r²SCAN single point with band energies, 3 runs (8 atoms): from 8 s (75 k-points, bands at 4 k-points) to 13 s (36 k-points, bands at 39 k-points) on 4 vCPUs (AMD EPYC), summing to 30 s.", "Our DFT code, HSE06 single point (8 atoms, 75 k-points): 37 s on 16 vCPUs (AMD EPYC).", "Our DFT code, r²SCAN DFPT Γ-point phonons, permittivity and Born charges with their ground state (8 atoms, 5×5×5 k-mesh, 7×7×7 k-mesh for the density and further k-points of its own for the field's response): 2.1 min on 16 vCPUs (AMD EPYC).", "pydefect, finite-size charge corrections, 13 runs: 2 to 3 s each on 4 vCPUs, summing to 31 s.", "Its runs, timed or not, include those on the perfect crystal, and any on an element, but not those behind its hull of competing phases."]}}